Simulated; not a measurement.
{"formula": "LaNiPdZn", "space_group": "R3m", "property": "plasma frequency and Fermi velocity", "method": {"name": "r²SCAN", "program": "The DFT code and BoltzTraP2 26.3.1", "known_error": "In our tests on 28 metals, its plasma frequencies missed the measured ones by 13% in the median and were mostly too high, most of all in the magnets Fe and FeSn, at 1.7 and 2.6 times the measured."}, "notes": ["BoltzTraP2 interpolated the bands from 2000 irreducible k-points. The sums over the Fermi surface are at 300 K, without spin–orbit coupling. The plasma frequency is Drude's, unscreened. All electrons are taken to have one mean free path λ, which isn't calculated. Correlations that make electrons heavier are left out."], "structure": {"cell": {"a": 4.285, "c": 14.558}, "sites": [["La", "3a", 0, 0, 0], ["Ni", "3a", 0, 0, 0.2007], ["Pd", "3a", 0, 0, 0.7956], ["Zn", "3a", 0, 0, 0.5093]], "relaxed_in": "r²SCAN", "starting_structure": "a calculated one from the Open Quantum Materials Database"}, "values": {"plasma_frequency_eV": 4.14, "rms_fermi_velocity_1e5_m_per_s": 4.95, "resistivity_times_mean_free_path_1e-16_ohm_m2": 15.3, "lowest_plasma_frequency_eV": 3.09, "highest_plasma_frequency_eV": 4.58, "resistivity_times_mean_free_path_along_best_axis_1e-16_ohm_m2": 13.0, "resistivity_times_mean_free_path_along_worst_axis_1e-16_ohm_m2": 23.7}, "ground_state": {"method": "r²SCAN", "program": "dft", "energy_above_hull_meV_per_atom": 48, "magnetic_order": "none"}, "notes_on_the_results": {"notes": ["The plasma frequency is 4.58 eV in the ab plane and 3.09 along c, with a root mean square of 4.14. On their own k-mesh, these sums have 0.52 states per eV and atom at the Fermi level.", "The resistivity times λ is 13.0 × 10⁻¹⁶ Ω m² in the ab plane and 23.7 along c, with a harmonic mean of 15.3."]}, "run_times": {"this_property": ["r²SCAN single point with band energies, 5 runs (4 atoms, 675 k-points): from 10 s (bands at 146 k-points) to 20 s (bands at 320 k-points) on 4 vCPUs (AMD EPYC), summing to 77 s.", "r²SCAN single point with band energies, 2 runs (4 atoms, 675 k-points): 12 s (bands at 786 k-points) and 19 s (bands at 2,000 k-points) on 16 vCPUs (AMD EPYC).", "BoltzTraP2, band interpolation and Boltzmann transport, 4 runs (4 atoms, 3 bands): from 6 s (280 irreducible k-points) to 30 s (2,000 irreducible k-points) on 4 vCPUs (AMD EPYC), summing to 50 s.", "Together these used 17 vCPU-minutes."]}}